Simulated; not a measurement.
{"formula": "LaCuO2", "space_group": "R-3m", "property": "point defect", "of": {"defect": "La on Cu's site"}, "method": {"name": "r²SCAN supercell at one k-point, searched from several starting structures in PBEsol, corrected for its size, and set against HSE06's band edges", "program": "VASP 6.6.1, with our DFT code for the band edges and the permittivity, and pydefect 0.10.1 for the correction", "known_error": "This sort of defect wasn't checked systematically, but donors' levels deeper than 0.1 eV were 0.4 eV from measured ones on average, and anion vacancies' 0.6 eV; formation energies were 0.5 eV off for Schottky and Frenkel pairs, nearly all in halides, and a like calculation of neutral oxygen vacancies was 0.8 eV off."}, "notes": ["Charges from +2 to −4 were calculated, in a supercell of 48 atoms whose images lie 9.8 Å apart. There, at one mean-value k-point, away from Γ, VASP relaxed 21 defect structures with PBEsol, and then, with r²SCAN, the best at each charge that the defect held. A relaxation stops, often at its first step in the second functional, once it is predicted to gain under 4 meV more in the first or 8 meV in the second, and that gain is counted. One that runs out of steps may have up to 50 meV left. The size correction (after Kumagai and Oba) uses a static permittivity of 8.3 to 14.2 by axis.", "This La has its usual valence at a charge of +2, so at −2 and −3 the last electrons may be trapped on the host's atoms beside it. Only the nearest neighbours are listed, so longer bonds may be left out.", "The remaining notes are on the crystal's structure and ground state.", "r²SCAN binds monovalent Cu in oxides too weakly against divalent Cu and the metal, by about 0.1 eV for each Cu atom in our test against measurement. So it makes Cu₂O unstable against CuO and Cu, though the real one is stable.", "r²SCAN puts Cu's and Ag's filled d levels too high, so such a compound's gap is typically 0.8 to 1.5 eV too narrow, and can close."], "caution": "Some of these results are doubtful; see the notes after them.", "values": {"stable_charges": null, "transition_levels": null, "formation_energy_with_fermi_level_at_valence_band_top_eV": null, "formation_energy_with_fermi_level_in_mid_gap_eV": null}, "structure": {"cell": {"a": 3.853, "c": 16.889}, "sites": [["La", "3a", 0, 0, 0], ["Cu", "3b", 0, 0, 0.5], ["O", "6c", 0, 0, 0.3937]], "relaxed_in": "r²SCAN", "starting_structure": "a measured one from the Crystallography Open Database"}, "ground_state": {"method": "r²SCAN", "program": "our DFT code", "energy_above_hull_meV_per_atom": 19, "magnetic_order": "none"}, "notes_on_the_results": {"notes": ["The band edges are HSE06's, by our DFT code, 3.9 eV apart. Aligned by the mean electrostatic potential, HSE06's valence-band top lies 0.89 eV below r²SCAN's, and its conduction-band bottom 0.22 eV above r²SCAN's, whose gap is 2.75 eV with the supercell's settings. Unless it is said below, a deep level stays put while those edges move, so its depth changes by that edge's shift.", "The defect's levels aren't settled, since at a charge of +1 the whole cell rearranged. Started from the same rearrangement, the perfect supercell gains nothing that matters in PBEsol, so the rearrangement is the defect's own, and reaches too far for this cell.", "The study goes on without counting those runs of the defect, so none of the numbers below is settled. As the Fermi level rises through the gap, the defect's charge goes from +2 to +1, then 0, then −2, then −3. (+2/+1) lies 2.95 eV above the valence-band top and 0.91 eV below the conduction-band bottom. (+1/0) lies 2.96 eV above the valence-band top and 0.91 eV below the conduction-band bottom. (0/−2) lies 3.53 eV above the valence-band top and 0.34 eV below the conduction-band bottom. It takes more than one electron at once (negative U), and there the charge −1 lies 0.30 eV higher. (−2/−3) lies 3.86 eV above the valence-band top and 0.01 eV below the conduction-band bottom.", "At a charge of +2, it has 2 O at 2.17 to 2.21 Å, where Cu had 2 O at 1.79 Å, and lies 1.4 Å off the site. At a charge of +1, with one unpaired electron and 37% of the atoms' spin on one La, it has 2 O at 2.19 Å, where Cu had 2 O at 1.79 Å, and lies 1.2 Å off the site. At a charge of 0, it has 2 O at 2.19 Å, where Cu had 2 O at 1.79 Å, and lies 1.1 Å off the site, and one Cu atom has moved 1.1 Å towards the defect's site. At a charge of −2, it has 2 O at 2.20 to 2.23 Å, where Cu had 2 O at 1.79 Å, and lies 0.5 Å off the site, and 3 Cu atoms have moved 1.0 to 1.2 Å towards the defect's site. At a charge of −3, with one unpaired electron, it has 2 O at 2.22 to 2.25 Å, where Cu had 2 O at 1.79 Å, and lies 0.4 Å off the site, and 3 Cu atoms have moved 1.0 to 1.2 Å towards the defect's site.", "Formation energy, not settled: 3.70 eV with the Fermi level in mid-gap (−0.16 eV at the valence-band top and 5.06 eV at the conduction-band bottom), under the conditions of growth that favour the defect most, with chemical potentials, counted from the elements at 0 K, of −6.78 eV for La and 0.00 eV for Cu, in equilibrium with elemental Cu and solid La₄CuO₇ from Alexandria. Under the conditions that favour it least, it costs 0.20 eV more. Where the energy is below zero, the defect would form until it had moved the Fermi level. These energies put the crystal 19 meV per atom above its competing phases of other formulas, which is within the functional's error, so it is taken as level with them, which narrows the chemical potentials' range or fixes them.", "At a charge of +1 the defect can capture a hole from the valence-band top, which frees 2.95 eV. Its luminescence isn't settled, since its levels aren't, so these numbers are only for information. The atoms then move, by 4.9 amu^½ Å in mass-weighted distance, and give 0.55 eV to phonons, so the emission peaks at 2.41 eV. Of that relaxation, 0.30 eV is the correction for the cell's size, mostly for the ions' polarisation beyond it. The motion and its forces are only those within the cell. By the forces that set off that motion, the phonons' mean energy is 43 meV, and so the Huang–Rhys factor is 13. That makes the band 0.36 eV wide at half its height in the cold, and 0.44 eV at 300 K. The two states' parabolas cross 2.7 eV up, which is the classical barrier to capture without light. Any error in HSE06's gap passes into these energies.", "At a charge of +1 at least one starting structure didn't settle, or rearranged the whole cell, and is left out. Where La has a partly filled d or f shell, its levels are less sure, since r²SCAN misplaces such a shell. Much of the conduction-band bottom lies on La, whose 4f levels r²SCAN misplaces, so the defect's levels are less sure than usual. That near the conduction-band bottom, and at so high a charge, (−2/−3) may not lie in the gap at all, given the error of the correction for the cell's size.", "These further numbers aren't settled. Another state at a charge of +1 isn't counted, since the whole cell rearranged. If it is counted, then by r²SCAN's own states, at +2, +1, 0, −1, −2, −3 and −4, (+2/+1) lies 1.45 eV below the conduction-band bottom, and (+1/0) lies 0.38 eV below the conduction-band bottom."]}, "run_times": {"this_property": ["Our DFT code, r²SCAN single point (4 atoms, 196 k-points): 6 s on 4 vCPUs (AMD EPYC).", "Our DFT code, HSE06 single point with band energies (4 atoms, 196 k-points, bands at 1 k-point): 17 s on 16 vCPUs (AMD EPYC).", "Our DFT code, r²SCAN single point with band energies (4 atoms, 256 k-points, bands at 4 k-points): 6 s on 4 vCPUs (AMD EPYC).", "Our DFT code, r²SCAN DFPT Γ-point phonons, permittivity and Born charges with their ground state (4 atoms, 196 k-points, further k-points of its own for the field's response): 22 s on 4 vCPUs (AMD EPYC).", "pydefect, finite-size charge corrections, 26 runs: 2 to 3 s each on 4 vCPUs (AMD EPYC), summing to 58 s.", "Its runs, timed or not, include those on the perfect crystal, and any on an element, but not those behind its hull of competing phases."]}}